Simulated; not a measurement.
{"formula": "Li6Y(BO3)3", "space_group": "P2_1/c", "property": "Bader charges", "method": {"name": "r²SCAN, with Bader's analysis of the density", "program": "our DFT code", "known_error": "In our tests on over 100 crystals, our DFT code's and VASP's mean charges of an element differed by 0.01 e in the median, and by about 0.3 e at most, in perchlorates, where our DFT code's match a calculation with all the electrons."}, "notes": ["Sites are numbered by element in the order of the structure's list, and are given only where an element's atoms differ by 0.05 e or more.", "A Bader charge is not an oxidation state: in a salt it's usually smaller, and in an alloy it also counts how the atoms share the space.", "Our own script averages the atoms' charges, and gives any maximum of the density on a bond between two like atoms of a non-metal or metalloid to those atoms.", "The remaining notes are on the crystal's structure and ground state.", "The gap in r²SCAN is typically 20 to 30% too narrow, by our tests."], "values": {"mean_charges_e": {"Li": 0.9, "Y": 2.29, "B": 2.4, "O": -1.65}, "charges_of_unlike_sites_e": {"O1": -1.68, "O2": -1.65, "O3": -1.69, "O4": -1.66, "O5": -1.65, "O6": -1.6, "O7": -1.65, "O8": -1.69, "O9": -1.62}, "mean_basin_volumes_Å3": {"Li": 3.1, "Y": 12.0, "B": 1.7, "O": 16.8}}, "structure": {"cell": {"a": 7.163, "b": 16.329, "c": 6.627, "beta": 105.3}, "sites": [["Li", "4e", 0.0461, 0.0299, 0.1705], ["Li", "4e", 0.0604, 0.7047, 0.0466], ["Li", "4e", 0.1935, 0.5345, 0.0558], ["Li", "4e", 0.2148, 0.2057, 0.8659], ["Li", "4e", 0.3635, 0.0527, 0.9175], ["Li", "4e", 0.4291, 0.0035, 0.3238], ["Y", "4e", 0.4196, 0.69, 0.8476], ["B", "4e", 0.0594, 0.615, 0.689], ["B", "4e", 0.2138, 0.1208, 0.4993], ["B", "4e", 0.4151, 0.635, 0.3382], ["O", "4e", 0.0358, 0.0881, 0.4136], ["O", "4e", 0.0771, 0.6981, 0.7283], ["O", "4e", 0.1075, 0.0783, 0.9241], ["O", "4e", 0.2228, 0.5681, 0.771], ["O", "4e", 0.2396, 0.2026, 0.5566], ["O", "4e", 0.3513, 0.6851, 0.1656], ["O", "4e", 0.3804, 0.0739, 0.5392], ["O", "4e", 0.4112, 0.5524, 0.3236], ["O", "4e", 0.493, 0.6734, 0.5286]], "relaxed_in": "r²SCAN", "starting_structure": "a measured one from the Crystallography Open Database"}, "ground_state": {"method": "r²SCAN", "program": "our DFT code", "energy_above_hull_meV_per_atom": 5, "magnetic_order": "none"}, "run_times": {"this_property": ["Our DFT code, r²SCAN single point with Bader charges (76 atoms, 60 k-points): 48 s on 16 vCPUs (AMD EPYC)."]}}